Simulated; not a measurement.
{"formula": "CoIr8", "space_group": "I4/mmm", "property": "altermagnetism and spin splitting", "method": {"name": "r²SCAN", "program": "dft", "known_error": "Its classing of a given order agreed with a second analysis for all 137 antiferromagnets in our tests, so it is as sure as the calculated order and structure."}, "notes": ["The values leave out spin–orbit coupling.", "The remaining notes are on the crystal's structure and ground state.", "r²SCAN puts the magnetic metals Cr, Fe and Co too low in energy beside many of their compounds, so one that has been made can seem unstable, most of all where that element is among its competing phases.", "r²SCAN can give a metal moments that are too large, or that the real one lacks, and can choose the wrong order."], "values": {"is_altermagnet": false, "largest_spin_moment_within_a_sphere_μB": 1.89}, "structure": {"cell": {"a": 8.096, "c": 3.819}, "sites": [["Co", "2a", 0, 0, 0], ["Ir", "8h", 0.3339, 0.3339, 0], ["Ir", "8i", 0.3319, 0, 0]], "relaxed_in": "r²SCAN", "starting_structure": "a calculated one from the Alexandria database"}, "ground_state": {"method": "r²SCAN", "program": "dft", "energy_above_hull_meV_per_atom": 25, "magnetic_order": "antiferromagnetic"}, "notes_on_the_results": {"notes": ["In the calculated order, spins are parallel out to 3.82 Å, and opposed in all of the Co–Co pairs at 6.04 Å and in none at 7.64 Å. The real crystal's pattern can be another.", "It isn't an altermagnet, since a translation takes one spin's atoms to the other's, which makes the two spins' bands the same at every k-point. None of the orders that were searched is one."]}}